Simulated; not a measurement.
{"formula": "Lu3TaO7", "space_group": "Cmcm", "property": "band gap", "method": {"name": "HSE06, without phonons or spin–orbit coupling, but for the values that name the coupling", "program": "dft"}, "notes": ["The change that spin–orbit coupling makes to the gap is from HSE06 made self-consistent with it.", "Coordinates of k are in the reciprocal axes of the conventional cell."], "structure": {"cell": {"a": 10.368, "b": 7.22, "c": 7.358}, "sites": [["Lu", "4a", 0, 0, 0], ["Lu", "8g", 0.2305, 0.2848, 0.25], ["Ta", "4b", 0, 0.5, 0], ["O", "4c", 0, 0.414, 0.25], ["O", "8g", 0.1332, 0.0208, 0.25], ["O", "16h", 0.1306, 0.3053, 0.5372]], "relaxed_in": "r²SCAN", "starting_structure": "a calculated one from the Materials Project"}, "values": {"band_gap_eV": 4.97, "gap_type": "indirect", "valence_top_at": "zone-boundary point k = (1, 0, 0)", "conduction_bottom_at": "zone-boundary point k = (0.5, 0.5, 0)", "least_direct_gap_eV": 5.01, "least_direct_gap_at": "zone-boundary point k = (1, 0, 0)", "band_gap_with_spin_orbit_eV": 4.95, "gap_type_with_spin_orbit": "indirect, but nearly direct", "least_direct_gap_with_spin_orbit_eV": 4.97}, "ground_state": {"method": "r²SCAN", "program": "dft", "energy_above_hull_meV_per_atom": 47, "band_gap_eV": 3.8, "band_gap_with_spin_orbit_eV": 3.71, "magnetic_order": "none"}, "notes_on_the_results": {"notes": ["The remaining notes are on the crystal's structure and ground state.", "Another structure of this formula, one built by analogy with a form of Er₃TaO₇, in space group P-1, lies 38 meV per atom below the crystal."], "on_the_method": {"known_error": "In our tests on 35 oxides of early transition metals to which it gave over 4 eV, HSE06's gap was always wider than the measured one, mostly an edge of absorption, by 1.0 eV on average."}}, "run_times": {"this_property": ["HSE06 single point with band energies, 2 runs (22 atoms, 3×3×3 k-mesh): 23 s (bands at 2 k-points) and 27 s (bands at 5 k-points) on 16 vCPUs (AMD EPYC).", "HSE06+SOC single point with band energies (22 atoms, 3×3×3 k-mesh, bands at 2 k-points): 2.3 min on 32 vCPUs (AMD EPYC).", "Together these used 86 vCPU-minutes."]}}